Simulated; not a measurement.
{"formula": "TmRuB2", "space_group": "Pnma", "property": "plasma frequency and Fermi velocity", "method": {"name": "r²SCAN", "program": "Our DFT code and BoltzTraP2 26.3.1", "known_error": "In our tests on 28 metals, its plasma frequencies missed the measured ones by 13% in the median and were mostly too high, most of all in the magnets Fe and FeSn, at 1.7 and 2.6 times the measured."}, "notes": ["BoltzTraP2 interpolated the bands from 468 irreducible k-points. The sums over the Fermi surface are at 300 K, without spin–orbit coupling. The plasma frequency is Drude's, unscreened. All electrons are taken to have one mean free path λ, which isn't calculated. Correlations that make electrons heavier are left out.", "The remaining notes are on the crystal's structure and ground state.", "Tm is calculated as trivalent, with its 4f electrons held in the core, so their moment and levels are left out. Its PAW file is pslibrary's, regenerated with an added f projector that was set by agreement with VASP."], "values": {"plasma_frequency_eV": 2.16, "rms_fermi_velocity_1e5_m_per_s": 1.87, "resistivity_times_mean_free_path_1e-16_ohm_m2": 21.8, "lowest_plasma_frequency_eV": 2.02, "highest_plasma_frequency_eV": 2.3, "resistivity_times_mean_free_path_along_best_axis_1e-16_ohm_m2": 19.5, "resistivity_times_mean_free_path_along_worst_axis_1e-16_ohm_m2": 23.4}, "structure": {"cell": {"a": 5.82, "b": 5.253, "c": 6.292}, "sites": [["Tm", "4c", 0.0101, 0.25, 0.1651], ["Ru", "4c", 0.1815, 0.25, 0.6818], ["B", "8d", 0.134, 0.5835, 0.4626]], "relaxed_in": "r²SCAN", "starting_structure": "a calculated one from the Materials Project"}, "ground_state": {"method": "r²SCAN", "program": "our DFT code", "energy_above_hull_meV_per_atom": 0, "magnetic_order_without_4f_moments": "none"}, "notes_on_the_results": {"notes": ["The plasma frequency is 2.30 eV along b, 2.16 along c and 2.02 along a, with a root mean square of 2.16. On their own k-mesh, these sums have 0.62 states per eV and atom at the Fermi level.", "The resistivity times λ is 19.5 × 10⁻¹⁶ Ω m² along b, 22.9 along c and 23.4 along a, with a harmonic mean of 21.8."]}, "run_times": {"this_property": ["Our DFT code, r²SCAN single point with band energies, 5 runs (16 atoms, 240 k-points): from 11 s (bands at 84 k-points) to 21 s (bands at 468 k-points) on 16 vCPUs (AMD EPYC), summing to 79 s.", "BoltzTraP2, band interpolation and Boltzmann transport, 3 runs (16 atoms, 5 bands): from 3 s (84 irreducible k-points) to 4 s (468 irreducible k-points) on 4 vCPUs (AMD EPYC), summing to 10 s.", "Together these used 22 vCPU-minutes."]}}